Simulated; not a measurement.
{"formula": "CsCrP2Se4S3", "space_group": "C2", "property": "magnetic ordering temperature, exchange couplings and magnons", "method": {"name": "r²SCAN+rVV10 fit to collinear orders' energies, with a classical Monte Carlo", "program": "The DFT code and UppASD 6.0.2", "known_error": "On insulators in our tests, it came within a quarter of the measured ordering temperature for 8 of 17, and was mostly too high."}, "notes": ["The couplings are from the energies of collinear orders, with the relaxed crystal held. 10 runs were made, in cells of up to 22 atoms. The k-meshes have 18 to 24 points.", "The Curie–Weiss temperature is much rougher than an ordering temperature, and can have the wrong sign where couplings compete.", "A coupling's neighbours are the number of such pairs that an atom of its first site has, on average.", "With the same couplings, quantum spins S would have mean-field and Curie–Weiss temperatures (S + 1)/S times as large as these classical ones.", "For Cr, Mn, Fe and Ni, r²SCAN's couplings are about 1.2 to 2.2 times too strong (judging by Alaei et al., arXiv:2504.15764). Classical spins order too low, which partly hides that in the temperature.", "The remaining notes are on the crystal's structure and ground state.", "Without a U, the gap in r²SCAN+rVV10 of a compound with moments on an open d shell can be several times too narrow.", "r²SCAN+rVV10 can choose the wrong magnetic order, or give one to a crystal that really has none."], "caution": "Some of these results are doubtful; see the notes after them.", "values": {"neel_temperature_K": 5.6, "mean_field_temperature_K": 18, "curie_weiss_temperature_K": -26, "model_keeps_the_order": true, "magnon_bandwidth_meV": 3.8, "fastest_magnon_speed_km_per_s": 2.8, "mean_spins_with_what_they_induce_μB": {"Cr": 3.0}, "chief_couplings": [{"pair": "Cr–Cr", "distance_Å": 6.62, "neighbours": 4, "spins": "opposed", "J_meV": -1.43}, {"pair": "Cr–Cr", "distance_Å": 8.9, "neighbours": 2, "spins": "parallel", "J_meV": -0.56}]}, "structure": {"cell": {"a": 8.895, "b": 9.803, "c": 6.797, "beta": 99.5}, "sites": [["Cs", "2a", 0, 0, 0], ["Cr", "2b", 0, 0.5731, 0.5], ["P", "4c", 0.1963, 0.2328, 0.5746], ["Se", "4c", 0.1529, 0.6028, 0.2187], ["Se", "4c", 0.1859, 0.7492, 0.6819], ["S", "2b", 0, 0.1036, 0.5], ["S", "4c", 0.1431, 0.4032, 0.7144]], "relaxed_in": "r²SCAN+rVV10", "starting_structure": "a calculated one from the Open Quantum Materials Database"}, "ground_state": {"method": "r²SCAN+rVV10", "program": "dft", "energy_above_hull_meV_per_atom": 0, "magnetic_order": "antiferromagnetic"}, "notes_on_the_results": {"notes": ["They are fitted to E = −Σ J e·e over pairs of unit vectors, so a positive J favours parallel spins. There are 4 couplings, out to 8.9 Å, which take in those of longer bonds. Of the couplings, 2 are too small to tell from none, and taken as none. The fit misses the energies by 0.12 meV per spin, where those energies span 5.8 meV per spin. So large a misfit could hide weak couplings that matter, so the results are rough.", "All of one atom's couplings add up to: Cr +4.59 meV. In such a sum each counts as positive where it favours this order. In the model, parallel spins lie 5.7 meV per spin above this order, with the structure held.", "In the model this order is stable against every small turn, so no spiral, canting or other order lies lower.", "In one direction its order has next to no stiffness, since its layers or chains are hardly coupled or since couplings cancel, and a lone layer or chain of such spins never quite orders. So the Monte Carlo's figure is only an estimate: the temperature at which the order spreads across the finite sample that was simulated, or across one of its layers. Whether and where the real crystal orders would depend on its anisotropy and on quantum fluctuations, which are left out.", "The magnons are from linear spin-wave theory without anisotropy. The long waves' speed in the slowest direction couldn't be settled."]}, "run_times": {"this_property": ["r²SCAN+rVV10 single point, 10 runs (22 atoms, spin-polarised): from 15 s (24 k-points) to 27 s (18 k-points) on 16 vCPUs (Intel Xeon), summing to 3.4 min.", "UppASD, classical Heisenberg Monte Carlo temperature scan with the model's ground state and spin waves (2 spins and 6 couplings per cell, supercells of some thousands of spins): 20 s on 16 vCPUs (AMD EPYC).", "Together these used 60 vCPU-minutes."]}}